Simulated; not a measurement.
{"formula": "HfTiNb3", "space_group": "Cmcm", "property": "plasma frequency and Fermi velocity", "method": {"name": "r²SCAN", "program": "The DFT code and BoltzTraP2 26.3.1", "known_error": "In our tests on 28 metals, its plasma frequencies missed the measured ones by 13% in the median and were mostly too high, most of all in the magnets Fe and FeSn, at 1.7 and 2.6 times the measured."}, "notes": ["BoltzTraP2 interpolated the bands from 3665 irreducible k-points. The sums over the Fermi surface are at 300 K, without spin–orbit coupling. The plasma frequency is Drude's, unscreened. All electrons are taken to have one mean free path λ, which isn't calculated. Correlations that make electrons heavier are left out.", "These are the figures of the magnetic order that is given, and can change much with that order.", "The remaining notes are on the crystal's structure and ground state.", "r²SCAN can give a metal moments that are too large, or that the real one lacks, and can choose the wrong order."], "values": {"plasma_frequency_eV": 4.72, "rms_fermi_velocity_1e5_m_per_s": 3.25, "resistivity_times_mean_free_path_1e-16_ohm_m2": 7.74, "lowest_plasma_frequency_eV": 3.6, "highest_plasma_frequency_eV": 5.19, "resistivity_times_mean_free_path_along_best_axis_1e-16_ohm_m2": 6.31, "resistivity_times_mean_free_path_along_worst_axis_1e-16_ohm_m2": 13.4}, "structure": {"cell": {"a": 4.706, "b": 16.507, "c": 4.798}, "sites": [["Hf", "4c", 0, 0.0532, 0.25], ["Ti", "4c", 0, 0.2486, 0.25], ["Nb", "4c", 0, 0.443, 0.25], ["Nb", "4c", 0, 0.6559, 0.25], ["Nb", "4c", 0, 0.8489, 0.25]], "relaxed_in": "r²SCAN", "starting_structure": "a calculated one from the Alexandria database"}, "ground_state": {"method": "r²SCAN", "program": "dft", "energy_above_hull_meV_per_atom": 108, "magnetic_order": "antiferromagnetic"}, "notes_on_the_results": {"notes": ["The plasma frequency is 5.19 eV along a, 5.18 along c and 3.60 along b, with a root mean square of 4.72. On their own k-mesh, these sums have 1.50 states per eV and atom at the Fermi level.", "The resistivity times λ is 6.31 × 10⁻¹⁶ Ω m² along c, 6.49 along a and 13.4 along b, with a harmonic mean of 7.74."]}, "run_times": {"this_property": ["r²SCAN single point with band energies, 15 runs (10 atoms, 540 k-points, spin-polarised): from 55 s (bands at 523 k-points) to 2.4 min (bands at 666 k-points) on 16 vCPUs, summing to 22 min.", "BoltzTraP2, band interpolation and Boltzmann transport, 4 runs (10 atoms, 26 bands): from 8 s (84 irreducible k-points) to 21 s (1,331 irreducible k-points) on 4 vCPUs (AMD EPYC), summing to 49 s.", "BoltzTraP2, band interpolation and Boltzmann transport (10 atoms, 26 bands, 3,665 irreducible k-points): 70 s on 32 vCPUs (Intel Xeon).", "Together these used 6.5 vCPU-hours."]}}